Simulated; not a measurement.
{"conductor": "TaN (WC type)", "boundary": "(10-14) twin boundary", "disorientation_deg": 67, "series": ["The resistance of grain boundaries in TaN (WC type): twins by 180° on planes through [1-210]", "The resistance of grain boundaries in TaN (WC type): twins by 180° about the boundary's normal", "The resistance of the (10-14) twin boundary in WC type conductors"], "method": "Landauer transmission at zero bias between two semi-infinite perfect crystals, from plane-wave PAW DFT in our DFT code, in r²SCAN, PBEsol and LAK (the meta-GGA of Lebeda, Aschebrock and Kümmel), all on one structure. The junction's potential comes from a slab of 199 atoms, with about 25 Å or more of each crystal, k-points that span 57 Å or more, Fermi–Dirac occupations at 300 K and no search for lower electronic states. Each crystal's potential comes from a bulk run of its own. The plane waves fade out smoothly around 510 eV in r²SCAN, 480 eV in PBEsol and 570 eV in LAK. The conductance per area, G, is averaged over the electrons' energies at 300 K, with the atoms at rest, and is summed over 597 inequivalent k-points in r²SCAN, which the program refined. With G₁ and G₂ the perfect crystals' ballistic conductances, the specific resistance is 1/G − (1/G₁ + 1/G₂)/2, a formula that takes the arriving electrons' directions to be randomised. 1 fΩ m² is 10⁻¹⁵ Ω m². In r²SCAN, PBEsol and LAK we left out the program's second self-consistent run, at 300 K and on refined k-points.", "structure_found_by": "The clean boundary is flat, ordered and at 0 K. 4,324 trials on interatomic potentials, ranked by the learned potential PET-MAD, proposed its forms, at the crystal's own composition. r²SCAN relaxed the best in a periodic bicrystal, whose boundaries are about 13 Å apart, and this is the lowest that ended soundly, or the simplest that ties with it. It was then set between two perfect crystals at r²SCAN's lattice, which were held at the offset of that bicrystal's grains, and r²SCAN relaxed the 19 Å between them again, in a slab with about 7 Å or more of each.", "tests": "On 15 ordered grain boundaries in 11 conductors, 25 Å of each crystal in the slab changed the resistance by at most 0.5%. Relaxing a region about 10 Å thicker around each of those boundaries changed its resistance by at most 2%. As a second code, SIESTA with TBtrans repeated 200 of our smaller ordered boundaries in PBEsol, on the same structures and by the same formula. Of those, 95 had a guest, and 183 were drawn at random. It gave no result on 2 more. Our DFT code's whole resistance differed from SIESTA's by a median 1.3%, and by at most 20%.", "lab_check": "We found no usable measurement of the resistance of a boundary or fault in such a compound. On elemental metals' clean boundaries this method missed its lab check, as in earlier studies, since real polycrystals resisted up to several times as much.", "doubts": ["Some of these results are doubtful; see the notes after them."], "results": {"r²SCAN": {"specific_resistance_fOhm_m2": 292, "conductance_per_fOhm_m2": 0.003001, "perfect_crystal's_ballistic_conductance_per_fOhm_m2": 0.0243, "percent_of_channels_reflected": 87.6, "program's_estimate_of_the_k_sum's_error_in_the_conductance_percent": 1.0}, "PBEsol": {"specific_resistance_fOhm_m2": 230, "conductance_per_fOhm_m2": 0.003844, "perfect_crystal's_ballistic_conductance_per_fOhm_m2": 0.0331, "percent_of_channels_reflected": 88.4, "program's_estimate_of_the_k_sum's_error_in_the_conductance_percent": 0.9}, "LAK": {"specific_resistance_fOhm_m2": 348, "conductance_per_fOhm_m2": 0.002498, "perfect_crystal's_ballistic_conductance_per_fOhm_m2": 0.0189, "percent_of_channels_reflected": 86.8, "program's_estimate_of_the_k_sum's_error_in_the_conductance_percent": 1.0}, "PBEsol+SOC": {"no_result": "It ran out of memory."}}, "range_across_methods_as_percent_of_their_mean": 40.6, "resistivity_that_one_such_boundary_across_a_line_every_10_nm_would_add_uOhm_cm": {"r²SCAN": 2920, "PBEsol": 2300, "LAK": 3480}, "copper_calculated_likewise": {"boundary": "Σ5 (210)[001] symmetric tilt boundary", "specific_resistance_fOhm_m2": {"r²SCAN": 0.142, "PBEsol": 0.14, "LAK": 0.146}, "this_boundary's_over_that": {"r²SCAN": 2100, "PBEsol": 1600, "LAK": 2400}}, "the_boundary": {"about": "In r²SCAN, for the clean boundary in the periodic bicrystal. A bond joins unlike atoms within 2.78 Å. An atom is disturbed if its neighbours lie, as a root mean square, over a tenth of the shortest bond from their places in either grain.", "lattice_constants_A": [2.937, 2.937, 2.885], "energy_J_m2": 2.403, "excess_volume_A3_per_A2": 0.26, "repeat's_area_A2": 31.0, "the_boundary's_plane_is": "no mirror or glide plane", "disturbed_atoms_per_nm2": 61.2, "net_bonds_missing_per_nm2": 19.3, "shortest_distances_A": {"bicrystal": {"N–N": 2.55, "N–Ta": 2.01, "Ta–Ta": 2.81}, "bulk": {"N–N": 2.88, "N–Ta": 2.23, "Ta–Ta": 2.88}}}, "its_electrons": {"method": "r²SCAN", "percent_reflected_at_0.15_eV_below_the_Fermi_level_at_it_and_0.15_eV_above": [80, 88, 95], "least_and_most_Bader_charge_e": {"between_the_crystals": {"N": [-1.72, -1.63], "Ta": [1.26, 2.31]}, "in_the_lower_crystal": {"N": -1.66, "Ta": 1.66}}}, "structure": {"repeat_in_the_plane_A": [[2.9365, 0.0, 0.0], [0.0, 10.5735, 0.0]], "lower_crystal": {"fills_the_heights_below_A": 3.068, "vectors_A": [[-2.9365, 0.0, 0.0], [0.0, -10.5735, 0.0], [1.4683, 2.4466, 0.6938]], "atoms_A": [["Ta", 1.468, 9.746, 6.306], ["N", 1.468, 10.983, 8.156]]}, "atoms_between_A": [["N", 0.0, 4.432, 3.307], ["Ta", 1.468, 10.537, 3.526], ["N", 1.468, 6.877, 3.996], ["Ta", 0.0, 2.41, 4.227], ["N", 0.0, 9.327, 4.68], ["Ta", 1.468, 4.852, 4.926], ["N", 1.468, 1.205, 5.382], ["Ta", 0.0, 7.298, 5.609], ["N", 0.0, 3.648, 6.09], ["Ta", 1.468, 9.753, 6.289], ["N", 1.468, 6.087, 6.777], ["Ta", 0.0, 1.625, 7.008], ["N", 0.0, 8.537, 7.434], ["Ta", 1.468, 4.072, 7.719], ["N", 1.468, 0.42, 8.141], ["Ta", 0.0, 6.508, 8.393], ["N", 0.0, 2.86, 8.875], ["Ta", 1.468, 8.972, 9.03], ["N", 1.468, 5.318, 9.59], ["Ta", 0.0, 0.811, 9.794], ["N", 0.0, 7.788, 10.171], ["Ta", 1.468, 3.244, 10.491], ["N", 1.468, 10.239, 10.794], ["Ta", 0.0, 5.864, 11.256], ["N", 0.0, 1.927, 11.64], ["Ta", 1.468, 8.297, 11.757], ["Ta", 1.468, 0.293, 12.893], ["N", 0.0, 9.297, 12.889], ["Ta", 0.0, 3.552, 12.931], ["N", 0.0, 5.499, 13.437], ["Ta", 0.0, 7.466, 14.137], ["N", 1.468, 2.96, 14.214], ["N", 0.0, 0.619, 14.597], ["Ta", 1.468, 5.027, 14.968], ["N", 1.468, 8.547, 15.438], ["Ta", 0.0, 2.498, 15.645], ["N", 0.0, 6.167, 16.108], ["Ta", 1.468, 0.013, 16.147], ["N", 1.468, 3.722, 16.809], ["Ta", 0.0, 8.177, 16.963], ["N", 0.0, 1.232, 17.41], ["Ta", 1.468, 5.734, 17.707], ["N", 1.468, 9.391, 18.112], ["Ta", 0.0, 3.274, 18.383], ["N", 0.0, 6.945, 18.843], ["Ta", 1.468, 0.815, 19.019], ["N", 1.468, 4.484, 19.54], ["Ta", 0.0, 8.961, 19.74], ["N", 0.0, 2.026, 20.207], ["Ta", 1.468, 6.516, 20.456], ["N", 1.468, 10.167, 20.898], ["Ta", 0.0, 4.06, 21.146], ["N", 0.0, 7.725, 21.601], ["Ta", 1.468, 1.61, 21.823], ["N", 1.468, 5.272, 22.296]], "upper_crystal": {"fills_the_heights_above_A": 22.409, "vectors_A": [[2.9365, 0.0, 0.0], [0.0, 10.5735, 0.0], [-1.4683, -2.4466, 0.6938]], "atoms_A": [["Ta", 1.468, 0.828, 19.056], ["N", 1.468, -0.41, 20.906]]}}, "notes_on_the_results": {"doubts": ["Few or none of the search's random starts led straight to this form, so a lower one may well exist.", "In r²SCAN, PBEsol and LAK: a crystal has few channels. ", "In LAK: a crystal's potential in the slab strays from its bulk's by over 0.15 eV somewhere, so the slab may be too short."]}, "run_times": ["r²SCAN relaxation between two leads, in our DFT code (95 atoms): 25 s on one H100.", "r²SCAN transmission in our DFT code (199 atoms): 230 s on one H100.", "PBEsol transmission in our DFT code (199 atoms): 215 s on one H100.", "LAK transmission in our DFT code (199 atoms): 287 s on one H100.", "transmission in our DFT code, with no result as it ran out of memory, 3 runs: 49 to 62 s each on one H100.", "PBEsol+SOC transmission in our DFT code, in which at least one calculation stopped for want of memory, 3 runs: 3 to 6 s each on 32 vCPUs (AMD EPYC, Intel Xeon)."]}